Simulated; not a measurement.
{"formula": "CaAgAu4", "space_group": "F-43m", "property": "optical response and colour of a metal", "method": {"name": "r²SCAN", "program": "dft", "known_error": "In our tests on 21 metals, its reflectance near 633 nm missed the measured one by 4 percentage points in the median, but by 19 to 28 in copper, TiN and AuAl₂, and in an earlier test by 38 in VN."}, "notes": ["The spectrum is that of independent particles, without local fields or spin–orbit coupling. The free electrons' damping isn't calculated, but taken as 0.1 eV. The transitions between bands are smeared by 0.1 eV, and their lifetimes, which would smooth peaks and dips, are left out.", "A reflectance is a flat surface's at normal incidence, and the colour is that of its mirror reflection in daylight. They and ε are means over polarisations. The film is free-standing and has that mean ε, and the sunlight is AM1.5G. The sphere is far smaller than the wavelength, and a value for a range is a mean over photon energy. The dip is the lowest clear local minimum from 390 to 750 nm, and its place is only rough.", "r²SCAN puts the filled d bands of Au too high, so any transitions from them begin too low, in a true metal by some tenths of an eV.", "The lowest plasmon is taken as the first energy at which ε₁ rises through zero with an ε₂ under 2, or under 5 if that zero is sharp. The strongest peak of energy loss can lie far higher. Over 8 eV ε₁ often grazes zero, so the plasmon can be many eV wide, and another zero could have counted. Its energy hasn't been tested against measurement."], "structure": {"cell": {"a": 7.805}, "sites": [["Ca", "4a", 0, 0, 0], ["Ag", "4c", 0.25, 0.25, 0.25], ["Au", "16e", 0.6246, 0.6246, 0.6246]], "relaxed_in": "r²SCAN", "starting_structure": "a calculated one from the Open Quantum Materials Database"}, "values": {"unscreened_plasma_energy_of_free_electrons_eV": 4.94, "lowest_plasmon_eV": 8.37, "interband_onset_eV": null, "reflectance_percent": {"450 nm": 61, "550 nm": 54, "633 nm": 62, "650 nm": 65}, "permittivity_at_633_nm": {"ε1": -7.7, "ε2": 11}, "dip_in_reflectance": {"wavelength_nm": 530, "reflectance_percent": 53}, "interband_ε2": {"0.5 eV": 52, "0.75 eV": 30, "1 eV": 36, "1.25 eV": 48, "1.5 eV": 22, "2 eV": 11, "3 eV": 6.3, "5 eV": 3.6}, "plasmonic_quality_−ε1/ε2_at_633_nm": 0.72, "colour_CIELAB": {"L*": 79, "a*": 6, "b*": -4, "C*": 7}, "sunlight_absorbed_by_an_opaque_piece_percent": 33, "daylight_through_a_10_nm_film_percent": 33, "absorption_of_a_small_sphere_in_water_um2_per_um3": {"400 to 700 nm": 25, "700 to 1350 nm": 3.7}, "mean_interband_ε2_from_800_to_2500_nm": 36}, "ground_state": {"method": "r²SCAN", "program": "dft", "energy_above_hull_meV_per_atom": 12, "magnetic_order": "none"}, "notes_on_the_results": {"notes": ["The mean ε₁ first rises through zero at 3.54 eV, but with an ε₂ of 5.8 that is too damped to count as a plasmon. The lowest zero that is sharp, or has little loss, is the plasmon at 8.37 eV.", "Up to 8 eV, the mean ε₂ of the transitions between bands has local peaks of 47 at 1.2 eV, 13 at 2.4 eV, 7.7 at 3.9 eV and 4.6 at 7.3 eV. It is already over 1 at 0.3 eV, the lowest energy that is looked at, so no onset is given. A clear window, in which it stays under 1 just above the plasmon, is looked for only where the plasmon lies under 5 eV.", "Between 0.5 and 5 eV, a small sphere of it in water absorbs with its most prominent peak at 4.80 eV, where its cross-section for each volume is 105 μm² per μm³ and ε is −1.6 + 4.0i. The sphere's plasmon needs ε₁ near −3.5 and a small ε₂."]}, "run_times": {"this_property": ["r²SCAN single point with independent-particle optics (6 atoms, 8×8×8 k-mesh, 93 bands, k·p interpolation between the k-points): 31 s on 4 vCPUs (AMD EPYC)."]}}